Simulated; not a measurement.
{"formula": "MgHfO3", "space_group": "R3c", "property": "large polarons", "method": {"name": "r²SCAN, by Fröhlich's model and Feynman's solution of it, from the band masses, the Born charges and the vibrations at Γ", "program": "dft", "known_error": "In our tests on six simple semiconductors and halides, the electrons' coupling lay within 20% of the value that follows from measurements in five (listed by Devreese, arXiv:cond-mat/0004497) and was half of it in CuCl (whose measured phonon we took from memory), and holes, edges of d or f bands and compounds of Pb, Bi or Po weren't tested."}, "notes": ["Spin–orbit coupling is left out. Where an edge is made of the levels of Hf, other than s levels, it can change that carrier's mass severalfold, and the other values change with the mass.", "Masses are in electron masses, at the polar phonons' energy from each band edge, and α is the Fröhlich coupling. The model leaves out short-range forces, which can trap a carrier whatever its α.", "Here k is in the reciprocal vectors of the cell that is given.", "The remaining notes are on the crystal's structure and ground state.", "The gap in r²SCAN is typically 20 to 30% too narrow, by our tests."], "caution": "Some of these results are doubtful; see the notes after them.", "values": {"electron_frohlich_coupling": null, "electron_polaron_binding_meV": null, "electron_polaron_mass_m_e": null, "hole_frohlich_coupling": 4.99, "hole_polaron_binding_meV": 433, "hole_polaron_mass_m_e": 15, "mean_longitudinal_polar_phonon_meV": 81}, "structure": {"cell": {"a": 5.262, "c": 14.206}, "sites": [["Mg", "6a", 0, 0, 0], ["Hf", "6a", 0, 0, 0.2106], ["O", "18b", 0.0345, 0.3618, 0.2739]], "relaxed_in": "r²SCAN", "starting_structure": "a calculated one, made by putting other elements into a structure from the Materials Project or the Crystallography Open Database and relaxing it with the learned potential PET-OMat"}, "ground_state": {"method": "r²SCAN", "program": "dft", "energy_above_hull_meV_per_atom": 32, "magnetic_order": "none"}, "notes_on_the_results": {"notes": ["ε∞ is 3.84 and ε₀ is 16.2, and 1/ε∞ − 1/ε₀, as a mean over directions, is 0.199. The longitudinal polar modes that screen most lie between 53 and 92 meV.", "Electrons, at Γ: the conductivity mass is 0.72, and α uses ⟨√m⟩² = 0.72. Summed over the polar modes, α is 2.22, and with a mean phonon of 81 meV the length √(ħ/2mω) is 8.1 Å. The polaron is bound by 185 meV, and its mass is 1.1. None of these numbers for the electrons counts as a value, since in r²SCAN another valley at a point near k = (0.32, 0.32, 0), or a flat stretch of the band, lies within 0.05 eV of their edge, and the model leaves that out.", "Holes, at a point near k = (0.01, 0.04, 0.37): the conductivity mass is 3.4, and α uses ⟨√m⟩² = 3.6, over 2 bands. Summed over the polar modes, α is 4.99, and with a mean phonon of 81 meV the length √(ħ/2mω) is 3.6 Å. The polaron is bound by 433 meV, and its mass is 15. The bands' mixing, which is left out, would make the polaron heavier. By direction and band, the masses run from about 1.3 to 6.5 or more, so one mass stands for them only roughly. So heavy a carrier, with so short a length, may really be a small polaron, which this model doesn't describe. Another valley at a point near k = (0.28, 0.21, 0.36), 0.08 eV further from the gap, is left out. At Γ the valence bands are within 0.03 eV of this edge, which a parabola with that conductivity mass wouldn't be, so the holes' values are rough."]}, "run_times": {"this_property": ["r²SCAN DFPT Γ-point phonons, permittivity and Born charges with their ground state (10 atoms, 108 k-points, further k-points of its own for the field's response): 99 s on 4 vCPUs (Intel Xeon Platinum 8259CL).", "r²SCAN single point with band energies, 7 runs (10 atoms, 108 k-points): from 6 s (bands at 1 k-point) to 13 s (bands at 56 k-points) on 4 vCPUs (AMD EPYC), summing to 54 s.", "r²SCAN single point with band energies (10 atoms, 108 k-points, bands at 393 k-points): 13 s on 16 vCPUs (AMD EPYC).", "Together these used 14 vCPU-minutes."]}}